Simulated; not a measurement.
{"formula": "Tb3Si2O6Cl5", "space_group": "C2/m", "property": "orbital make-up of the electronic states", "method": {"name": "r²SCAN, with Löwdin's projections of the states", "program": "our DFT code", "known_error": "In our tests on 61 crystals, our DFT code and VASP agreed within 0.05 eV on a centre and 1 point on a share nine times in ten, but another choice of orbitals often changes a share by 10 to 60% of itself, and typically moves a centre by 0.1 eV, or by 0.3 for an early metal's d and 0.7 for a metal's p."}, "notes": ["Our DFT code projects the states on free atoms' orbitals, made orthogonal by Löwdin's method, and our own script averages over energy, so counts and shares are approximate.", "A shell's centre is the mean energy of the middle 80% of its filled states, over all its element's atoms, and its marks are the means around their 10% and 90% points. Its count includes its share of the bonds, so a formally empty shell has one too.", "What a shell has below the lowest energy that is counted, as in the 2s bands of N, O and F, is left out, so its count can be short.", "Energies are from the valence-band top, and states are counted down to −12 eV. A shell may have gaps between its marks, so its centre is a mean and needn't be a level. Weight in a distant band can pull a mark far out, and the centre too.", "The shares of the highest filled and the lowest empty state are means over any states that are degenerate with them. Those within 0.3 eV can differ, since a flatter band nearby can outweigh that state.", "The rest of the states lies in shells that aren't named, such as most elements' outer s, or in no orbital, as between the atoms. Most metals' empty p shells aren't projected on, so their neighbours' counts and shares take in part of that weight.", "The d shell of Tb is wide enough to take in part of the neighbours' states, so its weight in the filled states can be too high.", "The remaining notes are on the crystal's structure and ground state.", "Tb is calculated as trivalent, with its 4f electrons held in the core, so their moment and levels are left out. Its PAW file is pslibrary's, regenerated with an added f projector that was set by agreement with VASP.", "Tb's filled 4f level can really lie above the anions' bands, and narrow the gap greatly.", "The gap in r²SCAN is usually too narrow, unless a real 4f level lies inside it."], "structure": {"cell": {"a": 10.576, "b": 10.418, "c": 11.677, "beta": 103.21}, "sites": [["Tb", "4e", 0.25, 0.25, 0], ["Tb", "8j", 0.1669, 0.2486, 0.6694], ["Si", "8j", 0.0363, 0.1453, 0.144], ["O", "4g", 0, 0.142, 0], ["O", "4i", 0.0479, 0, 0.1935], ["O", "8j", 0.0872, 0.2187, 0.8281], ["O", "8j", 0.1744, 0.2177, 0.1718], ["Cl", "4i", 0.2233, 0, 0.6658], ["Cl", "4i", 0.3133, 0, 0.0029], ["Cl", "4i", 0.3779, 0, 0.3581], ["Cl", "8j", 0.1055, 0.2189, 0.4201]], "relaxed_in": "r²SCAN", "starting_structure": "a calculated one from the Materials Project"}, "values": {"filled_shells": {"Tb 5d": {"electrons_per_atom": 1.2, "centre_eV": -2.21, "lower_mark_eV": -4.2, "upper_mark_eV": -0.8}, "Si 3p": {"electrons_per_atom": 0.9, "centre_eV": -4.42, "lower_mark_eV": -7.1, "upper_mark_eV": -2.2}, "O 2p": {"electrons_per_atom": 5.1, "centre_eV": -2.57, "lower_mark_eV": -5.8, "upper_mark_eV": -0.7}, "Cl 3p": {"electrons_per_atom": 5.5, "centre_eV": -1.15, "lower_mark_eV": -2.6, "upper_mark_eV": -0.2}}, "shares_within_0.3_eV_of_the_valence_band_top_percent": {"Cl 3p": 85, "O 2p": 13, "Tb 5d": 1, "the rest": 1}, "shares_within_0.3_eV_of_the_conduction_band_bottom_percent": {"Tb 5d": 92, "O 2p": 2, "Cl 3p": 2, "the rest": 4}, "shares_of_the_highest_filled_state_percent": {"Cl 3p": 90, "O 2p": 8, "the rest": 1}, "shares_of_the_lowest_empty_state_percent": {"Tb 5d": 93, "O 2p": 4, "Cl 3p": 1, "the rest": 3}}, "ground_state": {"method": "r²SCAN", "program": "our DFT code", "energy_above_hull_meV_per_atom": 0, "magnetic_order_without_4f_moments": "none"}, "run_times": {"this_property": ["Our DFT code, r²SCAN single point with density of states (32 atoms, 48 k-points, 320-point k-mesh for the density of states): 87 s on 16 vCPUs (AMD EPYC)."]}}